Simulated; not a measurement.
{"step": "O–H → H on another O, sought towards the channel's middle, in a cell of charge +1", "site": "one of the stack's own O atoms", "place": "1.7 Å into the amorphous In₃GaZn₂O₈ from interface 1, amorphous In₃GaZn₂O₈ under amorphous HfO₂", "stack": "amorphous HfO₂ on amorphous In₃GaZn₂O₈", "series": ["a proton's hop in amorphous In₃GaZn₂O₈, towards the channel's middle, in a stack of amorphous HfO₂ on amorphous In₃GaZn₂O₈, by its depth at interface 1, amorphous In₃GaZn₂O₈ under amorphous HfO₂"], "model": "The clean cell has 260 atoms and is 11.0 × 11.0 Å in the plane. It repeats 14 Å of amorphous In₃GaZn₂O₈ and 12 Å of amorphous HfO₂, with no vacuum. The periodic stack has 14 Å of amorphous In₃GaZn₂O₈ and 12 Å of amorphous HfO₂, with two abrupt interfaces and no hydrogen. Both glasses were melted and quenched together, with walls to keep their cations from mixing, on the learned potential NEP89, and then annealed on the learned potential PET-MAD, while a restraint kept the layers from polarising along the normal. This one was chosen from 8 that r²SCAN relaxed, by their energies, gaps, built-in fields and odd coordinations. It was quenched as InGaZnO₄, and In then replaced half of the Ga, evenly in depth and on the sites with more neighbours. r²SCAN aged it by keeping whichever of 812 local disturbances lowered it, and relaxed its atoms and its period at a fixed area. The glass rearranged on that replacement, with atoms moving by up to 2.3 Å, so a site may have other neighbours than in the InGaZnO₄ stack. The disorder of so small a cell leaves a built-in field of about 0.4 V/nm in the amorphous In₃GaZn₂O₈, in r²SCAN. It is one model of many possible local structures.", "method": "Plane-wave PAW DFT in our DFT code, with waves that fade out about a cutoff of 510 eV and end at 561, the one k-point (¼, ¼, ¼) and 0.01 eV of Gaussian smearing. A model of springs sketched routes for this step, with its possible partners and the sides from which they meet. A learned potential followed those, and proposed 3 routes. The meta-GGA r²SCAN took a single point at each one's top, and relaxed the ends of each, with all atoms free in a fixed lattice. It ran a climbing-image nudged elastic band of five inner images on 2 of them, and the one with about the lowest top is given, with a preference for the named bonds and for low ends. The screened hybrid HSE06 then relaxed that route's ends and band again. The values in the double range-separated hybrid HISS are single points on HSE06's structures. A charge's periodic images are removed by this study's own solution of Komsa and Pasquarello's model for layered dielectrics. A band edge is the bulk's in the same functional, lined up by the potential in its layer. Every functional's start, top and end were solved with a search for lower electronic states. This is one step at one site of one model, and another mechanism can be lower. The energies have no vibrations, tunnelling or temperature.", "known_errors": "Against 10 measured activation energies of H₂'s reaction with dangling bonds and of the H's loss, with zero-point terms, HSE06 was 0.35 eV off on average (16% of their size). That missed our marks, but beat predicting no change between like cases. The others' mean misses were: HISS 0.36 eV (17%), r²SCAN 0.39 eV (18%). At the Si and Ge of a channel, its barriers counted from H₂ in the gas were on average 0.33 eV too low (21%), and its energies to free an H atom 0.48 eV too high (18%). Some of the measured barriers count from H₂ dissolved in the oxide, which could move that first error by 0.1 eV (6%) either way. Those are all in Si, SiGe, SiC or SiO₂, and no other material's, passivant's or step's energy was checked. In 162 cases drawn at random, a wider search from another seed found a top over 0.1 eV lower in r²SCAN for 11, by up to 1.05 eV (65% of its barrier). In 124 cases, VASP's r²SCAN barrier on the same structures differed by 0.01 eV on average (0.9%).", "notes": ["In r²SCAN another route's end, with the products placed otherwise, lies 0.73 eV under this one's, so the barrier from there is that much higher."], "conventions": "The reaction energy is the end's less the start's. Each is this route's own local minimum, with the reactants or the products side by side, and their lowest form can lie well under it. Atoms keep their numbers in the clean stack, but for added ones and the site's own H, which follow those, and z runs across the layers. Each near atom is given in one periodic image, so a bond may cross the cell's edge. An IAO charge is an atom's charge in our DFT code's intrinsic atomic orbitals. This thin cell's gap is wider than the bulk's, so it can hold a carrier on atoms that it would leave in a thick layer.", "bonds_in_HSE06": {"broken": ["In3–O78", "In5–O218", "In5–O260", "In26–O105", "In26–O211", "In29–O209", "Hf144–O195", "O191–H261"], "formed": ["In5–O191", "In5–O195", "In9–O250", "In26–O85", "Zn42–O260", "O105–H261"]}, "barrier_eV": {"HSE06": 0.78, "HISS": 0.79, "r²SCAN": 0.79}, "reverse_barrier_eV": {"HSE06": 0.47, "HISS": 0.53, "r²SCAN": 0.43}, "reaction_energy_eV": {"HSE06": 0.31, "HISS": 0.26, "r²SCAN": 0.36}, "agreement_of_the_functionals": {"spread_of_the_barrier": "0.01 eV, or 1% of HSE06's barrier", "all_give_the_reaction_energy_one_sign": true}, "paths": {"HSE06": {"distance_along_it_angstrom": [0.0, 1.11, 2.33, 3.15, 4.05, 4.9, 5.68], "uncorrected_energy_eV": [0.0, 0.3, 0.79, 0.63, 0.51, 0.4, 0.29], "lengths_angstrom": {"In3–O78": [2.45, 2.51, 2.54, 2.62, 2.74, 2.82, 2.8], "In5–O191": [3.17, 3.35, 3.19, 3.09, 2.75, 2.25, 2.17], "In5–O195": [3.64, 3.55, 3.48, 3.47, 3.37, 2.96, 2.33], "In5–O218": [2.26, 2.28, 2.22, 2.22, 2.31, 2.55, 2.67], "In5–O260": [2.13, 2.09, 2.12, 2.13, 2.26, 2.75, 3.25], "In9–O250": [3.14, 2.71, 2.54, 2.56, 2.49, 2.37, 2.34], "In26–O85": [3.27, 3.31, 3.07, 2.42, 2.23, 2.23, 2.27], "In26–O105": [2.19, 2.21, 2.31, 2.71, 2.98, 2.89, 2.82], "In26–O211": [2.34, 2.29, 2.33, 2.87, 3.16, 3.17, 3.12], "In29–O209": [2.41, 2.44, 2.49, 2.65, 2.7, 2.73, 2.76], "Zn42–O260": [2.47, 2.82, 2.8, 2.74, 2.42, 2.14, 2.07], "O105–H261": [2.88, 2.39, 1.18, 0.99, 0.96, 0.97, 0.97], "Hf144–O195": [2.54, 2.68, 2.57, 2.53, 2.51, 2.67, 3.07], "O191–H261": [1.02, 0.96, 1.22, 1.67, 2.15, 2.54, 2.56]}}, "r²SCAN": {"distance_along_it_angstrom": [0.0, 0.8, 1.67, 2.46, 3.51, 4.58, 5.59], "uncorrected_energy_eV": [0.0, 0.11, 0.52, 0.79, 0.6, 0.44, 0.35], "lengths_angstrom": {"In3–O78": [2.43, 2.46, 2.48, 2.51, 2.61, 2.75, 2.77], "In5–O191": [3.16, 3.27, 3.32, 3.16, 2.94, 2.39, 2.19], "In5–O195": [3.64, 3.56, 3.56, 3.48, 3.43, 3.18, 2.36], "In5–O218": [2.27, 2.28, 2.27, 2.22, 2.25, 2.44, 2.61], "In5–O260": [2.14, 2.1, 2.1, 2.13, 2.18, 2.48, 3.18], "In9–O250": [3.18, 2.94, 2.71, 2.63, 2.62, 2.44, 2.38], "In26–O85": [3.19, 3.26, 3.19, 2.98, 2.33, 2.24, 2.31], "In26–O105": [2.2, 2.21, 2.24, 2.32, 2.82, 2.91, 2.79], "In26–O211": [2.36, 2.32, 2.29, 2.35, 2.94, 3.08, 3.01], "In29–O209": [2.4, 2.42, 2.42, 2.46, 2.6, 2.66, 2.71], "Zn42–O260": [2.38, 2.72, 2.7, 2.69, 2.51, 2.2, 2.06], "O105–H261": [2.9, 2.71, 1.97, 1.19, 0.98, 0.97, 0.97], "Hf144–O195": [2.55, 2.69, 2.63, 2.57, 2.52, 2.56, 3.06], "O191–H261": [1.03, 0.98, 0.97, 1.22, 1.82, 2.42, 2.53]}}}, "hydrogen's_vibrations_in_r²SCAN": {"moving_atoms_with_all_others_held": ["H261"], "harmonic_modes_per_cm": {"start": [1123, 1214, 2455], "top": ["624i", 1335, 1559], "end": [781, 998, 3458]}, "zero_point_energy_to_add_eV": {"barrier": {"H": -0.118, "D": -0.083}, "reverse_barrier": {"H": -0.145, "D": -0.103}, "reaction_energy": {"H": 0.028, "D": 0.019}}}, "rates": {"about": "Estimates as (kT/h) exp(−barrier/kT), with any zero-point term above, and with no entropy or tunnelling. They are for atoms that already lie as at that end, so the supply of a reactant isn't in them. A barrier under 0.15 eV has none, nor has a path with no top between its ends, or an end that is held or that lies over a dip. The isotope ratio is from the harmonic partition functions of the modes above. An error of 0.1 eV is a factor of 18 at 125 °C, and of 6 at 400 °C.", "forward at 125 °C": {"log10_per_second": {"HSE06": 4.5, "HISS": 4.4, "r²SCAN": 4.4}, "spread_in_decades": 0.1, "rate_over_that_with_D_for_every_moving_H": 2.8}, "forward at 400 °C": {"log10_per_second": {"HSE06": 8.2, "HISS": 8.1, "r²SCAN": 8.1}, "spread_in_decades": 0.1, "rate_over_that_with_D_for_every_moving_H": 2.0}, "reverse at 125 °C": {"log10_per_second": {"HSE06": 8.8, "HISS": 8.0, "r²SCAN": 9.3}, "spread_in_decades": 1.3, "rate_over_that_with_D_for_every_moving_H": 3.8}, "reverse at 400 °C": {"log10_per_second": {"HSE06": 10.7, "HISS": 10.3, "r²SCAN": 11.0}, "spread_in_decades": 0.7, "rate_over_that_with_D_for_every_moving_H": 2.4}}, "electrons_in_HSE06": {"gap of amorphous In₃GaZn₂O₈, eV": 2.26, "start": {"iao_charges": {"H261": 0.36, "O105": -0.92, "O191": -0.83}}, "top": {"iao_charges": {"H261": 0.35, "O105": -0.82, "O191": -0.91}}, "end": {"iao_charges": {"H261": 0.36, "O105": -0.81, "O191": -0.91}}}, "ends_in_HSE06": {"start": [{"atom": "H261", "bonds_angstrom": {"O191": 1.016}}, {"atom": "O105", "bonds_angstrom": {"Zn47": 2.029, "In5": 2.056, "In26": 2.194, "In3": 2.211}, "bond_angles_degrees": [89.9, 93.8, 97.2, 112.7, 133.0, 134.0]}, {"atom": "O191", "bonds_angstrom": {"H261": 1.016, "Ga11": 1.894, "Zn41": 2.065, "In26": 2.34}, "bond_angles_degrees": [91.8, 103.9, 105.3, 113.4, 118.2, 120.1]}], "end": [{"atom": "H261", "bonds_angstrom": {"O105": 0.97}}, {"atom": "O105", "bonds_angstrom": {"H261": 0.97, "In5": 2.185, "Zn47": 2.197, "In3": 2.25}, "bond_angles_degrees": [86.0, 89.2, 90.4, 96.7, 114.3, 158.7]}, {"atom": "O191", "bonds_angstrom": {"Ga11": 1.875, "Zn41": 2.033, "In5": 2.17, "In26": 2.17}, "bond_angles_degrees": [87.5, 102.7, 107.7, 112.9, 121.4, 125.9]}]}, "near_atoms_in_HSE06_angstrom": {"start": {"H261": [-0.51, 1.04, 1.03], "O105": [0.13, -0.06, -1.56], "O191": [0.23, 0.4, 1.3], "In26": [1.84, 0.66, -0.38], "In5": [-1.58, 1.03, -1.22], "Ga11": [-0.25, -1.33, 1.9], "O78": [-1.1, -2.33, 0.65], "In3": [-0.83, -2.04, -1.76], "O249": [-2.56, -0.84, -1.26], "O95": [2.78, -1.15, -0.18], "O251": [1.46, 2.67, -0.26], "Zn41": [0.83, 1.66, 2.83], "O250": [-1.4, 2.21, 0.46], "O195": [-2.85, -0.02, 2.03], "Zn47": [1.25, -0.44, -3.2], "O188": [1.16, -2.4, -2.54], "O211": [2.34, 1.13, -2.62], "O257": [1.21, -2.28, 2.4], "Ga19": [-0.09, 3.58, 0.25], "O130": [-0.85, -1.13, 3.63], "O85": [2.65, 1.27, 2.72], "O76": [0.08, 3.4, 2.35], "O260": [-2.23, 1.72, -3.12], "O218": [-3.73, 1.59, -0.79], "In29": [1.87, 3.28, -2.26], "In34": [2.82, -3.12, -1.59], "Zn42": [-3.93, 0.08, -2.4], "In9": [-2.65, 3.57, -2.08], "O209": [2.03, -5.4, -1.63], "Hf144": [-5.06, -0.83, 2.99]}, "top, those over 0.1 Å from the start": {"H261": [0.0, 0.0, 0.0], "O105": [0.0, -0.04, -1.18], "O191": [0.29, 0.22, 1.17], "In26": [1.98, 0.76, -0.31], "In5": [-1.79, 1.04, -1.1], "Zn41": [0.69, 1.59, 2.61], "O250": [-1.75, 2.65, 0.17], "Zn47": [1.43, -0.52, -3.22], "O188": [1.16, -2.32, -2.49], "O257": [1.22, -2.42, 2.42], "O85": [2.57, 1.3, 2.66], "O76": [-0.01, 3.38, 2.26], "O260": [-2.14, 1.83, -3.03], "O218": [-3.95, 1.31, -0.66], "Zn42": [-4.07, -0.07, -2.32], "In9": [-2.51, 3.69, -2.02], "O209": [2.08, -5.27, -1.62]}, "end, those over 0.1 Å from the start": {"H261": [0.8, -0.72, -0.98], "O105": [0.14, -0.18, -1.45], "O191": [0.18, 0.31, 1.28], "In26": [2.07, 0.81, 0.35], "In5": [-1.39, 0.69, -0.16], "O78": [-1.19, -2.39, 0.78], "In3": [-1.0, -2.04, -1.99], "O249": [-2.49, -0.78, -1.15], "O95": [2.75, -1.06, -0.13], "Zn41": [0.64, 1.65, 2.74], "O250": [-1.62, 2.66, 0.19], "O195": [-2.58, 0.13, 1.76], "Zn47": [1.4, -0.47, -3.23], "O211": [2.35, 1.12, -2.75], "Ga19": [-0.05, 3.69, 0.18], "O85": [2.54, 1.25, 2.53], "O260": [-2.34, 1.65, -3.12], "O218": [-3.86, 1.57, -0.68], "In29": [1.83, 3.12, -2.29], "Zn42": [-3.72, 0.3, -2.39], "In9": [-2.56, 3.33, -1.85], "O209": [2.07, -5.21, -1.63], "Hf144": [-5.22, -0.85, 3.0]}}, "other_routes_in_r²SCAN": ["Its top lies 0.21 eV over the given one's."], "run_times": ["r²SCAN relaxation in our DFT code (260 atoms): 135 s on 16 vCPUs (AMD EPYC).", "r²SCAN single point with a search for lower states in our DFT code, 4 runs (260 to 261 atoms): 209 to 321 s each on 32 vCPUs (AMD EPYC).", "sketches of the reaction's routes from a model of springs: 5 s on 2 vCPUs (AMD EPYC).", "searches for saddles and their ends with a learned potential, and not DFT (261 atoms): 17 s on one shared H100.", "r²SCAN single point in our DFT code, 3 runs (261 atoms): 94 to 119 s each on 16 vCPUs (AMD EPYC).", "r²SCAN relaxation of a reaction's end in our DFT code, 6 runs (261 atoms): 230 to 287 s each on 16 vCPUs (AMD EPYC).", "r²SCAN elastic band in our DFT code, 2 runs (261 atoms): 1,021 to 1,041 s each on 32 vCPUs (AMD EPYC).", "HSE06 relaxation in our DFT code (260 atoms): 35 s on one H200.", "HSE06 single point with a search for lower states in our DFT code (260 atoms): 1,199 s on 32 vCPUs (AMD EPYC).", "HSE06 relaxation of a reaction's end in our DFT code, 2 runs (261 atoms): 26 to 27 s each on one H200.", "HSE06 elastic band in our DFT code (261 atoms): 135 s on one H100.", "HSE06 single point with a search for lower states in our DFT code (261 atoms): 66 s on one H100.", "HSE06 single point with a search for lower states in our DFT code, 2 runs (261 atoms): 61 to 63 s each on one H200.", "HISS single point with a search for lower states in our DFT code (261 atoms): 83 s on one H200.", "HISS single point with a search for lower states in our DFT code (260 atoms): 1,479 s on 32 vCPUs (AMD EPYC).", "HISS single point with a search for lower states in our DFT code, 2 runs (261 atoms): 86 to 90 s each on one H100.", "r²SCAN displacements of hydrogen in our DFT code, 3 runs (261 atoms): 393 to 430 s each on 16 vCPUs (AMD EPYC)."]}